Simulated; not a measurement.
{"formula": "La7RuBr12", "space_group": "R-3", "property": "refractive index and optical absorption", "method": {"name": "r²SCAN+rVV10 by independent particles, moved to HSE06's gap, without excitons, local fields, phonons or spin–orbit coupling", "program": "dft", "known_error": "We have no test on magnets, and in our tests on 54 other crystals with direct gaps over 1.2 eV, it missed the refractive index measured below the gap by 3% on average."}, "notes": ["In a magnet one shift for all transitions is crude, and those within an ion's own shell, which colour many such crystals, are missing. r²SCAN+rVV10 misplaces the f levels of La, so the transitions from or to them are unreliable.", "The onsets share the error of HSE06's gap. We have no test on such magnets, and in our tests on 44 magnetic insulators of 3d metals HSE06 missed the measured gap by 0.7 eV on average.", "The remaining notes are on the crystal's structure and ground state.", "r²SCAN+rVV10 can choose the wrong magnetic order, or give one to a crystal that really has none."], "caution": "Some of these results are doubtful; see the notes after them.", "values": {"refractive_index_at_long_wavelengths": 3.31, "electronic_permittivity": 10.9, "refractive_index_at_589_nm": 2.05, "refractive_index_at_589_nm_by_polarisation": {"across c": 2.14, "along c": 1.92}, "birefringence_at_long_wavelengths": 1.47, "birefringence_at_589_nm": 0.218, "abbe_number": null, "onset_of_direct_absorption_at_1_per_μm_eV": 0.46, "onset_above_band_gap_eV": 0.01, "onset_of_direct_absorption_at_10_per_μm_eV": 0.52, "direct_absorption_at_589_nm_per_μm": 11, "efficiency_of_an_ideal_solar_cell_0.5_μm_thick_by_direct_absorption_percent": 11.7}, "structure": {"cell": {"a": 15.354, "c": 10.181}, "sites": [["La", "3a", 0, 0, 0], ["La", "18f", 0.0418, 0.1634, 0.3346], ["Ru", "3b", 0, 0, 0.5], ["Br", "18f", 0.0273, 0.5883, 0.1611], ["Br", "18f", 0.0496, 0.191, 0.85]], "relaxed_in": "r²SCAN+rVV10", "starting_structure": "a calculated one from the Alexandria database"}, "ground_state": {"method": "r²SCAN+rVV10", "program": "dft", "energy_above_hull_meV_per_atom": 28, "magnetic_order": "antiferromagnetic", "kind_of_order_is_decided_in_this_method": false}, "notes_on_the_results": {"notes": ["Every transition is moved up by 0.09 eV, which makes the least direct gap 0.46 eV, as in HSE06. That is also its band gap, to within 0.02 eV.", "The transition across r²SCAN+rVV10's least direct gap is weak: its Kane energy 2|p|²/m is 0.03 eV, as a mean over polarisations (0.04 across c and 0.00 along c). That is summed over the 2 transitions within about 0.03 eV of the lowest. The first transition at that point whose mean Kane energy is 1 eV or more lies 2.53 eV higher. But absorption is strong just above that gap, so the transition across the least direct gap doesn't describe the edge.", "Up to 7 eV, the mean ε₂, smoothed by 0.1 eV, has 6 peaks, of which the lowest in energy and the most prominent are 12 at 0.6 eV, 3.9 at 1.9 eV, 4.5 at 3.1 eV and 6.3 at 4.1 eV.", "Light of 589 nm lies above the direct gap, so the index there is the real part of a complex one, which we haven't tested and which can change fast with the wavelength. The mean index rises by 0.0240 from 656 to 486 nm, for an Abbe number of 43.4, which doesn't count, since the crystal absorbs at or near those wavelengths.", "Sunlight (AM1.5G) offers 66.8 mA/cm² above the band gap of 0.45 eV, of which a film 500 nm thick on a mirror, with no reflection at its front, absorbs 65.4. With only the radiative loss of a perfect absorber with that gap, a film's efficiency would be 11.7%.", "Where absorption is strong near so narrow a direct gap, a small error in that gap changes the index greatly, even at long wavelengths. So the index, the permittivity and any birefringence may be far off.", "The remaining notes are on the crystal's structure and ground state.", "In r²SCAN+rVV10, a gap as narrow as this crystal's is often half the real one, or less."]}, "run_times": {"this_property": ["HSE06 single point with band energies (40 atoms, 4 k-points, bands at 4 k-points, spin-polarised): 3.0 min on 32 vCPUs (Intel Xeon).", "PBEsol+U single point (40 atoms, 4 k-points, spin-polarised): 33 s on 4 vCPUs (Intel Xeon).", "HSE06 single point (40 atoms, 4 k-points, spin-polarised): 43 s on 32 vCPUs (Intel Xeon).", "r²SCAN+rVV10 single point with independent-particle optics (40 atoms, 81 k-points, 590 bands, k·p interpolation between the k-points, spin-polarised): 10 min on 16 vCPUs (Intel Xeon).", "r²SCAN+rVV10 single point with independent-particle optics (40 atoms, 81 k-points, 1 k-point for the optics, 231 empty bands, spin-polarised): 5.5 min on 16 vCPUs (Intel Xeon).", "Together these used 6.2 vCPU-hours."]}}